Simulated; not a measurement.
{"formula": "ScPuSe2", "space_group": "R-3m", "property": "optical response and colour of a metal", "method": {"name": "r²SCAN", "program": "dft", "known_error": "In our tests on 21 metals, its reflectance near 633 nm missed the measured one by 4 percentage points in the median, but by 19 to 28 in copper, TiN and AuAl₂, and in an earlier test by 38 in VN."}, "notes": ["The spectrum is that of independent particles, without local fields or spin–orbit coupling. The free electrons' damping isn't calculated, but taken as 0.1 eV. The transitions between bands are smeared by 0.1 eV, and their lifetimes, which would smooth peaks and dips, are left out.", "A reflectance is a flat surface's at normal incidence, and the colour is that of its mirror reflection in daylight. They and ε are means over polarisations. The film is free-standing and has that mean ε, and the sunlight is AM1.5G. The sphere is far smaller than the wavelength, and a value for a range is a mean over photon energy. The dip is the lowest clear local minimum from 390 to 750 nm, and its place is only rough.", "These are the figures of the magnetic order that is given, and can change much with that order. The plasma energy and colour can be far off if the moments are false. Correlation, which makes the electrons of a narrow f band heavier, is left out, so the real plasma energies are probably lower. r²SCAN misplaces the f levels of Pu, so the transitions from or to them are unreliable.", "The lowest plasmon is taken as the first energy at which ε₁ rises through zero with an ε₂ under 2, or under 5 if that zero is sharp. The strongest peak of energy loss can lie far higher. Over 8 eV ε₁ often grazes zero, so the plasmon can be many eV wide, and another zero could have counted. Its energy hasn't been tested against measurement.", "The remaining notes are on the crystal's structure and ground state.", "A partly filled 5f shell has several states in r²SCAN, and a calculation can end in one that is up to 0.1 eV per atom above the lowest, with another gap and another ranking of the magnetic orders. In our tests, r²SCAN's volumes for metals with moments on plutonium ran from 6% too small to 10% too large.", "The ground state's moments on plutonium are the spins alone, without the orbital moments that spin–orbit coupling brings. The real moments on plutonium, and their order, may be quite different, and in many such metals they vanish.", "DFT can miss strong correlation in the 5f bands of plutonium, so the real states at the Fermi level may be quite different.", "r²SCAN can give a metal moments that are too large, or that the real one lacks, and can choose the wrong order."], "structure": {"cell": {"a": 3.929, "c": 20.519}, "sites": [["Sc", "3a", 0, 0, 0], ["Pu", "3b", 0, 0, 0.5], ["Se", "6c", 0, 0, 0.2586]], "relaxed_in": "r²SCAN", "starting_structure": "a calculated one from the Alexandria database"}, "values": {"unscreened_plasma_energy_of_free_electrons_eV": 3.17, "least_unscreened_plasma_energy_over_polarisations_eV": 2.31, "polarisation_of_plasmon_and_onset": "across c", "lowest_plasmon_eV": 16.99, "interband_onset_eV": null, "reflectance_percent": {"450 nm": 17, "550 nm": 47, "633 nm": 57, "650 nm": 58}, "permittivity_at_633_nm": {"ε1": -5.4, "ε2": 8.2}, "dip_in_reflectance": {"wavelength_nm": 410, "reflectance_percent": 10}, "interband_ε2": {"0.5 eV": 19, "0.75 eV": 21, "1 eV": 26, "1.25 eV": 25, "1.5 eV": 17, "2 eV": 7.5, "3 eV": 1.8, "5 eV": 8.0}, "plasmonic_quality_−ε1/ε2_at_633_nm": 0.65, "colour_CIELAB": {"L*": 74, "a*": -3, "b*": 38, "C*": 38}, "sunlight_absorbed_by_an_opaque_piece_percent": 50, "daylight_through_a_10_nm_film_percent": 57, "width_of_hyperbolic_range_eV": 0.0, "absorption_of_a_small_sphere_in_water_um2_per_um3": {"400 to 700 nm": 34, "700 to 1350 nm": 7.6}, "mean_interband_ε2_from_800_to_2500_nm": 22}, "ground_state": {"method": "r²SCAN", "program": "dft", "energy_above_hull_meV_per_atom": 2, "magnetic_order": "ferromagnetic"}, "notes_on_the_results": {"notes": ["The free electrons' plasma energy is 3.17 eV (3.5 across c and 2.3 along c). The plasmon is given for light polarised across c, where the crystal conducts best. That polarisation's ε₁ first rises through zero at 2.67 eV, but with an ε₂ of 2.9 that is too damped to count as a plasmon. With such a loss a zero counts only if its width is under a fifth of its energy, and this one's width is 0.92 eV. The lowest zero that is sharp, or has little loss, is the plasmon at 16.99 eV.", "Up to 8 eV, the mean ε₂ of the transitions between bands has local peaks of 31 at 1.1 eV and 8.7 at 5.8 eV. For light polarised across c, the ε₂ of the transitions between bands is already over 1 at 0.3 eV, the lowest energy that is looked at, so no onset is given. A clear window, in which it stays under 1 just above the plasmon, is looked for only where the plasmon lies under 5 eV.", "Between 0.5 and 5 eV, a small sphere of it in water absorbs with its most prominent peak at 2.44 eV, where its cross-section for each volume is 54 μm² per μm³ and ε is −1.8 + 3.7i for the polarisation that absorbs most. The sphere's plasmon needs ε₁ near −3.5 and a small ε₂.", "From 0.38 eV to 1.15 eV, ε₁ is negative for one polarisation and positive for another, and that is the widest of several such stretches. But to count as hyperbolic it has to be larger in size than ε₂ in both, and no such range is 0.05 eV wide. Within that stretch it comes nearest at 0.55 eV, where ε is −26 + 27i across c and 17 + 18i along c."]}, "run_times": {"this_property": ["r²SCAN single point with independent-particle optics (4 atoms, 2,704 k-points, 44 empty bands, k·p interpolation between the k-points, spin-polarised): 34 min on 16 vCPUs (Intel Xeon)."]}}